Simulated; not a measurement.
{"formula": "Na2Pb3ThTe6", "space_group": "C2/m", "property": "orbital make-up of the electronic states", "method": {"name": "r²SCAN+rVV10, with Löwdin's projections of the states", "program": "our DFT code", "known_error": "In our tests on 61 crystals, our DFT code and VASP agreed within 0.05 eV on a centre and 1 point on a share nine times in ten, but another choice of orbitals often changes a share by 10 to 60% of itself, and typically moves a centre by 0.1 eV, or by 0.3 for an early metal's d and 0.7 for a metal's p."}, "notes": ["Our DFT code projects the states on free atoms' orbitals, made orthogonal by Löwdin's method, and our own script averages over energy, so counts and shares are approximate.", "A shell's centre is the mean energy of the middle 80% of its filled states, over all its element's atoms, and its marks are the means around their 10% and 90% points. Its count includes its share of the bonds, so a formally empty shell has one too.", "The shares of the highest filled and the lowest empty state are means over any states that are degenerate with them. Those within 0.3 eV can differ, since a flatter band nearby can outweigh that state.", "In reality the 5f states of Th are much changed by spin–orbit coupling and by correlation, which are left out, so their figures are only a rough guide.", "The rest of the states lies in shells that aren't named, such as most elements' outer s, or in no orbital, as between the atoms. Most metals' empty p shells aren't projected on, so their neighbours' counts and shares take in part of that weight.", "The d shell of Th is wide enough to take in part of the neighbours' states, so its weight in the filled states can be too high.", "The f shell of Th is empty in the free atom, so its count is mixed in from other states, and its weight in the filled states depends much on the projection.", "r²SCAN puts the empty f levels of Th too low, so their share of the lowest empty states can be too high.", "These states are calculated without spin–orbit coupling, which would split Pb 6p, Te 5p, Th 5f and Th 6d.", "The remaining notes are on the crystal's structure and ground state.", "Without spin–orbit coupling, the gap in r²SCAN+rVV10 of a compound of Pb, Bi or Po can be far wider than the real one, as it is in PbTe and Bi₂Te₃.", "With spin–orbit coupling a gap in r²SCAN+rVV10 is usually too narrow, so it needn't be nearer the real one than the gap without."], "values": {"filled_shells": {"Pb 6s": {"electrons_per_atom": 2.0, "centre_eV": -7.36, "lower_mark_eV": -9.9, "upper_mark_eV": -1.8}, "Pb 6p": {"electrons_per_atom": 1.7, "centre_eV": null, "lower_mark_eV": null, "upper_mark_eV": -1.4}, "Th 6d": {"electrons_per_atom": 2.4, "centre_eV": null, "lower_mark_eV": null, "upper_mark_eV": -0.9}, "Th 5f": {"electrons_per_atom": 0.6, "centre_eV": -1.12, "lower_mark_eV": -3.6, "upper_mark_eV": -0.4}, "Te 5s": {"electrons_per_atom": 1.7, "centre_eV": -10.42, "lower_mark_eV": -11.1, "upper_mark_eV": -8.4}, "Te 5p": {"electrons_per_atom": 4.6, "centre_eV": -1.8, "lower_mark_eV": -3.6, "upper_mark_eV": -0.7}}, "shares_within_0.3_eV_of_the_valence_band_top_percent": {"Te 5p": 75, "Pb 6s": 13, "Th 5f": 6, "Th 6d": 2, "Pb 6p": 1, "the rest": 1}, "shares_within_0.3_eV_of_the_conduction_band_bottom_percent": {"Th 5f": 32, "Pb 6p": 32, "Th 6d": 17, "Te 5p": 5, "Te 5s": 4, "the rest": 10}, "shares_of_the_highest_filled_state_percent": {"Te 5p": 73, "Pb 6s": 16, "Th 5f": 9, "the rest": 1}, "shares_of_the_lowest_empty_state_percent": {"Pb 6p": 29, "Th 6d": 28, "Th 5f": 16, "Te 5p": 8, "Te 5s": 5, "the rest": 15}}, "structure": {"cell": {"a": 7.875, "b": 13.622, "c": 7.957, "beta": 109.07}, "sites": [["Na", "4g", 0, 0.1682, 0], ["Pb", "2c", 0, 0, 0.5], ["Pb", "4h", 0, 0.3363, 0.5], ["Th", "2b", 0, 0.5, 0], ["Te", "4i", 0.2578, 0, 0.2474], ["Te", "8j", 0.2429, 0.3386, 0.2414]], "relaxed_in": "r²SCAN+rVV10", "starting_structure": "a calculated one from the Alexandria database"}, "ground_state": {"method": "r²SCAN+rVV10", "program": "our DFT code", "energy_above_hull_meV_per_atom": 13, "magnetic_order": "none"}, "notes_on_the_results": {"notes": ["Part of Pb 6p lies far down, among the s bands, which pull its lower mark down to −9.9 eV, and can pull its centre too, which comes out at −3.29 eV, so neither is given as a value.", "Part of Th 6d lies far down, among the s bands, which pull its lower mark down to −9.6 eV, and can pull its centre too, which comes out at −2.83 eV, so neither is given as a value.", "Energies are from the valence-band top, and states are counted down to −12 eV, or −17 for Pb 6s, Pb 6p, Th 6d, Te 5s and Te 5p. A shell may have gaps between its marks, so its centre is a mean and needn't be a level. Weight in a distant band can pull a mark far out, and the centre too."]}, "run_times": {"this_property": ["Our DFT code, r²SCAN+rVV10 single point with density of states (12 atoms, 4×4×4 k-mesh, 648-point k-mesh for the density of states): 27 s on 16 vCPUs (AMD EPYC)."]}}